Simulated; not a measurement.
{"formula": "RbCeTeS", "space_group": "R3m", "property": "band gap", "method": {"name": "HSE06, without phonons or spin–orbit coupling", "program": "dft", "known_error": "We have no test on such magnets, and in our tests on 44 magnetic insulators of 3d metals HSE06 missed the measured gap by 0.7 eV on average."}, "notes": ["Whether the gap is direct is judged in the zone of the magnetic cell, which is twice as large as the crystal's primitive cell and folds its bands.", "Spin–orbit coupling, which is left out, splits a partly filled f shell, and may change this gap markedly.", "The remaining notes are on the crystal's structure and ground state.", "r²SCAN leaves the 4f electron of trivalent Ce at the Fermi level, which can make an insulator a metal. A partly filled 4f shell has several states in r²SCAN, and a calculation can end in one that is up to 0.1 eV per atom above the lowest.", "r²SCAN+rVV10 can choose the wrong magnetic order, or give one to a crystal that really has none."], "caution": "The crystal's structure or ground state is in some doubt; see the notes after the results.", "values": {"band_gap_eV": 2.36, "gap_type": "indirect", "least_direct_gap_eV": 2.44, "band_gap_with_spin_orbit_eV": null}, "structure": {"cell": {"a": 4.436, "c": 24.146}, "sites": [["Rb", "3a", 0, 0, 0], ["Ce", "3a", 0, 0, 0.4847], ["Te", "3a", 0, 0, 0.2298], ["S", "3a", 0, 0, 0.7609]], "relaxed_in": "r²SCAN+rVV10", "starting_structure": "a calculated one from the Open Quantum Materials Database"}, "ground_state": {"method": "r²SCAN+rVV10", "program": "dft", "energy_above_hull_meV_per_atom": 28, "band_gap_eV": 0.98, "band_gap_with_spin_orbit_eV": 0.91, "magnetic_order": "antiferromagnetic", "kind_of_order_is_decided_in_this_method": false}, "notes_on_the_results": {"notes": ["HSE06 with spin–orbit coupling isn't set up here for magnets. The change that the coupling makes in r²SCAN+rVV10 would leave a gap of 2.29 eV, but what it does to this partly filled shell there needn't hold in HSE06.", "The remaining notes are on the crystal's structure and ground state.", "The magnetic order is undecided, since the lowest states are too close to rank with confidence.", "The gap depends on the order: in r²SCAN+rVV10 and on the same k-points, another state, with a net moment of 1.0 μB per formula unit, has a gap that is 0.06 eV narrower."]}, "run_times": {"this_property": ["HSE06 single point with band energies (8 atoms, 30 k-points, bands at 5 k-points, spin-polarised): 2.3 min on 16 vCPUs (AMD EPYC)."]}}